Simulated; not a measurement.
{"formula": "Fe2RhSi", "space_group": "F-43m", "property": "optical response and colour of a metal", "method": {"name": "r²SCAN", "program": "dft", "known_error": "In our tests on 21 metals, its reflectance near 633 nm missed the measured one by 4 percentage points in the median, but by 19 to 28 in copper, TiN and AuAl₂, and in an earlier test by 38 in VN."}, "notes": ["The spectrum is that of independent particles, without local fields or spin–orbit coupling. The free electrons' damping isn't calculated, but taken as 0.1 eV. The transitions between bands are smeared by 0.1 eV, and their lifetimes, which would smooth peaks and dips, are left out.", "A reflectance is a flat surface's at normal incidence, and the colour is that of its mirror reflection in daylight. They and ε are means over polarisations. The film is free-standing and has that mean ε, and the sunlight is AM1.5G. The sphere is far smaller than the wavelength, and a value for a range is a mean over photon energy. The dip is the lowest clear local minimum from 390 to 750 nm, and its place is only rough.", "These are the figures of the magnetic order that is given, and can change much with that order. The plasma energy and colour can be far off if the moments are false.", "The lowest plasmon is taken as the first energy at which ε₁ rises through zero with an ε₂ under 2, or under 5 if that zero is sharp. The strongest peak of energy loss can lie far higher. Over 8 eV ε₁ often grazes zero, so the plasmon can be many eV wide, and another zero could have counted. Its energy hasn't been tested against measurement.", "The remaining notes are on the crystal's structure and ground state.", "r²SCAN puts the magnetic metals Cr, Fe and Co too low in energy beside many of their compounds, so one that has been made can seem unstable, most of all where that element is among its competing phases.", "r²SCAN can give a metal moments that are too large, or that the real one lacks, and can choose the wrong order."], "structure": {"cell": {"a": 5.769}, "sites": [["Fe", "4a", 0, 0, 0], ["Fe", "4c", 0.25, 0.25, 0.25], ["Rh", "4b", 0.5, 0.5, 0.5], ["Si", "4d", 0.75, 0.75, 0.75]], "relaxed_in": "r²SCAN", "starting_structure": "a calculated one from the Open Quantum Materials Database"}, "values": {"unscreened_plasma_energy_of_free_electrons_eV": 4.88, "lowest_plasmon_eV": 9.66, "interband_onset_eV": null, "reflectance_percent": {"450 nm": 45, "550 nm": 59, "633 nm": 63, "650 nm": 62}, "permittivity_at_633_nm": {"ε1": -3.8, "ε2": 31}, "dip_in_reflectance": {"wavelength_nm": 420, "reflectance_percent": 41}, "interband_ε2": {"0.5 eV": 20, "0.75 eV": 11, "1 eV": 13, "1.25 eV": 19, "1.5 eV": 30, "2 eV": 28, "3 eV": 13, "5 eV": 10}, "plasmonic_quality_−ε1/ε2_at_633_nm": 0.13, "colour_CIELAB": {"L*": 81, "a*": 0, "b*": 12, "C*": 12}, "sunlight_absorbed_by_an_opaque_piece_percent": 44, "daylight_through_a_10_nm_film_percent": 21, "absorption_of_a_small_sphere_in_water_um2_per_um3": {"400 to 700 nm": 14, "700 to 1350 nm": 4.2}, "mean_interband_ε2_from_800_to_2500_nm": 18}, "ground_state": {"method": "r²SCAN", "program": "dft", "energy_above_hull_meV_per_atom": 59, "magnetic_order": "ferromagnetic"}, "notes_on_the_results": {"notes": ["The mean ε₁ first rises through zero at 0.92 eV, but with an ε₂ of 14 that is too damped to count as a plasmon. The lowest zero that is sharp, or has little loss, is the plasmon at 9.66 eV.", "Up to 8 eV, the mean ε₂ of the transitions between bands has local peaks of 34 at 1.8 eV, 19 at 3.2 eV and 11 at 4.9 eV. It is already over 1 at 0.3 eV, the lowest energy that is looked at, so no onset is given. A clear window, in which it stays under 1 just above the plasmon, is looked for only where the plasmon lies under 5 eV.", "Between 0.5 and 5 eV, a small sphere of it in water absorbs with its most prominent peak at 4.28 eV, where its cross-section for each volume is 49 μm² per μm³ and ε is −0.25 + 7.9i. The sphere's plasmon needs ε₁ near −3.5 and a small ε₂.", "The remaining notes are on the crystal's structure and ground state.", "The crystal lies 59 meV per atom above another structure of this formula, one from our own calculations in space group P4/nmm."]}, "run_times": {"this_property": ["r²SCAN single point with independent-particle optics (4 atoms, 16×16×16 k-mesh, 63 bands, k·p interpolation between the k-points, spin-polarised): 56 s on 4 vCPUs (AMD EPYC)."]}}